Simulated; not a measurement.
{"formula": "Cs2GaTiI6", "space_group": "Immm", "property": "magnetic ground state among collinear orders", "method": {"name": "r²SCAN+U+rVV10 (U = 1.4 eV on Ti)", "program": "dft", "known_error": "On oxides and halides with a U in our tests, it told rightly whether a magnet has a net moment or is an antiferromagnet in 158 of 184, missed measured ordered moments by 0.3 μB on average, and gave an order to 10 of 11 that really have none. Its competing phases and elements may have used any of our builds. Put on one zero, their energies agreed within 0.13 meV per atom in nine of ten, but about one magnetic run in fifty ended in another state."}, "notes": ["The moments are spins alone, and a site's is that within a sphere whose radius is about 0.4 of its atom's shortest bond.", "The values with spin–orbit coupling rest on a further run, with no atom moved and the spins started along c. All the others leave it out.", "In our tests on five chlorides and bromides, the gap in r²SCAN with a U was up to 1.5 eV too narrow.", "A U can give moments to a compound with one d electron that really has none, as it does the metal SrVO₃, and VO₂, whose ions really pair.", "With a U, an order of the d orbitals can distort a crystal far more than it really does."], "caution": "Some of these results are doubtful; see the notes after them.", "structure": {"cell": {"a": 8.332, "b": 8.372, "c": 11.867}, "sites": [["Cs", "4i", 0, 0, 0.2501], ["Ga", "2b", 0, 0.5, 0.5], ["Ti", "2d", 0.5, 0, 0.5], ["I", "4j", 0.5, 0, 0.2604], ["I", "8n", 0.2384, 0.2606, 0]], "relaxed_in": "r²SCAN+U+rVV10 (U = 1.4 eV on Ti)", "starting_structure": "a calculated one from the Open Quantum Materials Database"}, "values": {"magnetic_order": "antiferromagnetic", "kind_of_order_is_decided_in_this_method": true, "net_moment_μB_per_formula_unit": 0.0, "site_moments_μB": {"Ti": [0.99, -0.99]}, "with_spin_orbit": {"sizes_of_spin_moments_μB": {"Ti": 1.0}}, "without_it_on_the_same_k_points": {"sizes_of_spin_moments_μB": {"Ti": 0.99}}, "list_of_orders": [{"order": "the ground state's order (spins opposed in none of the Ti–Ti pairs at 8.33 Å and half at 8.37 Å)", "energy_meV_per_magnetic_atom": -3.4}, {"order": "spins opposed in all of the Ti–Ti pairs at 8.33 Å and half at 8.37 Å", "energy_meV_per_magnetic_atom": -0.5}, {"order": "spins opposed in none of the Ti–Ti pairs at 8.33 Å and all at 8.37 Å", "energy_meV_per_magnetic_atom": -0.3}, {"order": "parallel spins", "energy_meV_per_magnetic_atom": 0}]}, "ground_state": {"method": "r²SCAN+U+rVV10", "program": "dft", "energy_above_hull_meV_per_atom": 67}, "notes_on_the_results": {"notes": ["By their coarse meshes of k-points, the list's energies can be several meV off.", "The crystal's structure is within 0.1 Å of space group Fm-3m.", "The crystal's relaxation began in space group Fm-3m with 10 atoms in the primitive cell, and didn't keep that symmetry.", "Spins are parallel out to 8.33 Å, and opposed in 3/5 of the Ti–Ti pairs at 8.37 Å and in all at 11.81 Å. The spins form alternating (0 1 −1) layers, 6.8 Å apart. In the usual cubic axes of the undistorted crystal, they are (111) layers. With its spins parallel, the net moment is 1.00 μB per formula unit, which counts the spin outside the spheres too.", "This is the lowest state found from five collinear starts. The list's distances and energies, per Ti, are from rougher runs with fewer k-points, on the structure relaxed from parallel spins. With the full k-points, and relaxed only where that promised a gain, this state lies 2.7 meV per Ti below parallel spins. Relaxing this order promised next to no gain, so its structure is the one to which the parallel start relaxed. The list leaves out the state without moments, which lies at +930.", "The electrons with a U may settle in several states, and this is the lowest that a search found in this cell. The orbitals with a U have less symmetry than the starting structure, and the atoms were free to follow. A run that starts from free atoms' orbitals, with high parallel spins, ends instead in a metal. That lies 60 meV per atom above the lowest state that a search of the orbitals finds, with both on a starting guess that a learned potential had relaxed and DFT hadn't."]}}